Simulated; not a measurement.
{"formula": "Fe2Pt9Cu", "space_group": "P4/mmm", "property": "relaxed structure and formation energy", "method": {"name": "r²SCAN", "program": "our DFT code", "known_error": "On magnetic metals in our tests, it missed measured formation enthalpies by 0.08 eV per atom and volumes by 2% on average. Its competing phases and elements may have used any of our builds. Put on one zero, their energies agreed within 0.13 meV per atom in nine of ten, but about one magnetic run in fifty ended in another state."}, "notes": ["A learned potential took the relaxation's first steps, and DFT finished it. No distortion of lower symmetry was looked for, except any that an order of spins or orbitals brings, so the crystal may be unstable against one.", "The values with spin–orbit coupling rest on a further run, with no atom moved and the spins started along c. All the others leave it out. In our tests on six compounds, our DFT code and VASP differed by 0.01 eV per atom on average in the coupling's effect on the formation energy.", "The hull is built from a list of measured and predicted phases of these elements, in the same method. Most of those were relaxed by a learned potential and then loosely by DFT, which in a few left the potential's cell as it was.", "In our tests the cohesive energies of 22 transition metals missed by 0.4 eV per atom on average, and a compound carries its elements' errors in proportion.", "The states at the Fermi level are averaged over about 0.1 eV.", "A label such as Pt1 counts that element's sites, in the structure's order.", "The formation energy is relative to ferromagnetic bcc Fe, fcc Pt and fcc Cu.", "Our list of phases has no other structure of this formula, so none was compared.", "r²SCAN puts the magnetic metals Cr, Fe and Co too low in energy beside many of their compounds, so one that has been made can seem unstable, most of all where that element is among its competing phases. In our tests, the formation energies of CoSb, Co₂P, Zr₂Co, HfCo₂, FeGe, FeSi and Cr₃Si lay about 0.1 to 0.2 eV per atom above measured ones, but those of Pt's alloys with Cr or Fe (CrPt₃, FePt, FePt₃ and Fe₃Pt) lay about as far below.", "r²SCAN can give a metal moments that are too large, or that the real one lacks, and can choose the wrong order."], "values": {"formation_energy_eV_per_atom": -0.248, "energy_above_hull_meV_per_atom": 0, "cohesive_energy_eV_per_atom": 5.61, "band_gap_eV": 0.0, "states_at_fermi_level_per_eV_per_atom": 0.76, "unenhanced_sommerfeld_coefficient_mJ_per_K2_per_mol_of_atoms": 1.78, "density_g_per_cm3": 18.32, "volume_Å3_per_atom": 14.59, "magnetic_order": "ferromagnetic", "kind_of_order_is_decided_in_this_method": true, "net_moment_μB_per_formula_unit": 9.26, "formation_energy_with_spin_orbit_eV_per_atom": -0.23, "band_gap_with_spin_orbit_eV": 0.0, "states_at_fermi_level_with_spin_orbit_per_eV_per_atom": 0.75, "dimensions_of_bonding": 3, "is_polar": false, "nearest_neighbours_Å": {"Fe–Pt": 2.7, "Pt–Pt": 2.74, "Pt–Cu": 2.75}, "neighbours": {"Fe": "12 Pt (4 at 2.70, 4 at 2.75 and 4 at 2.78 Å) [cuboctahedron]", "Pt1": "8 Pt at 2.75 Å and 4 Cu at 2.75 Å [cuboctahedron]", "Pt2": "8 Pt (4 at 2.74 and 4 at 2.75 Å) and 4 Fe at 2.78 Å [cuboctahedron]", "Pt3": "8 Pt at 2.74 Å and 4 Fe at 2.75 Å [cuboctahedron]", "Pt4": "2 Fe at 2.70 Å, 8 Pt (2 at 2.74 and 6 at 2.75 Å) and 2 Cu at 2.75 Å [cuboctahedron]", "Cu": "12 Pt at 2.75 Å [cuboctahedron]"}, "shortest_distances_of_other_pairs_Å": {"Fe–Cu": 3.81, "Fe–Fe": 3.89, "Cu–Cu": 3.89}, "lowest_mixture_of_other_formulas": [{"formula": "FePt6Cu", "space_group": "P4/mmm", "share_of_atoms": 0.667, "formation_energy_eV_per_atom": -0.224, "structure_is_from": "Alexandria"}, {"formula": "FePt3", "space_group": "Pm-3m", "share_of_atoms": 0.333, "formation_energy_eV_per_atom": -0.297, "structure_is_from": "the Materials Project"}], "energy_above_that_mixture_meV_per_atom": 0}, "structure": {"cell": {"a": 3.886, "c": 11.593}, "sites": [["Fe", "2g", 0, 0, 0.3286], ["Pt", "1c", 0.5, 0.5, 0], ["Pt", "2e", 0, 0.5, 0.5], ["Pt", "2h", 0.5, 0.5, 0.3339], ["Pt", "4i", 0, 0.5, 0.1673], ["Cu", "1a", 0, 0, 0]], "relaxed_in": "r²SCAN", "before_relaxation": {"source": "a calculated one from the Alexandria database", "space_group": "P4/mmm", "cell": {"a": 3.917, "c": 11.7}, "sites": [["Fe", "2g", 0, 0, 0.3288], ["Pt", "1c", 0.5, 0.5, 0], ["Pt", "2e", 0, 0.5, 0.5], ["Pt", "2h", 0.5, 0.5, 0.3341], ["Pt", "4i", 0, 0.5, 0.1678], ["Cu", "1a", 0, 0, 0]]}}, "run_times": {"relaxation_and_ground_state": ["The learned potential PET-OMat, first guess at the structure, which DFT may not use (12 atoms): 9 s on 4 vCPUs (Intel Xeon).", "Our DFT code, r²SCAN single point, 5 runs (12 atoms): from 13 s (50 k-points, spin-polarised) to 36 s (256 k-points, spin-polarised, light settings) on 4 vCPUs (AMD EPYC), summing to 1.9 min.", "Our DFT code, r²SCAN single point, 14 runs (spin-polarised): from 13 s (24 atoms, 128 k-points, light settings) to 73 s (48 atoms, 64 k-points, light settings) on 16 vCPUs, summing to 6.3 min.", "Our DFT code, r²SCAN relaxation, 5 runs (spin-polarised): from 14 s (12 atoms, 256 k-points, 4 steps) to 80 s (24 atoms, 324 k-points, 4 steps) on 16 vCPUs, summing to 3.1 min.", "Our DFT code, r²SCAN single point with band energies (12 atoms, 486 k-points, bands at 126 k-points, spin-polarised): 58 s on 16 vCPUs (Intel Xeon).", "Our DFT code, r²SCAN single point with density of states (12 atoms, 128 k-points, 1,024-point k-mesh for the density of states, spin-polarised): 17 s on 16 vCPUs (Intel Xeon).", "Our DFT code, r²SCAN+SOC single point with density of states (12 atoms, 128 k-points, 1,024-point k-mesh for the density of states): 41 s on 16 vCPUs (AMD EPYC).", "Together these used 3.2 vCPU-hours."]}}